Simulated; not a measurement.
{"material": "amorphous SiO₂/largely crystalline HfO₂ with an oxide layer of 50% Al and 50% Ta, at 10.9×10¹⁴ cations/cm²", "family": "thinner and thicker dipole layers between amorphous silica and largely crystalline hafnia", "design": {"dopant": "Ta", "codopant": "Al", "share": 50, "cations": 12}, "added_cations_1e14_per_cm2": {"Al": 5.44, "Ta": 5.44}, "method": "Learned potentials made this structure. NEP89 quenched the two films, and PET-MAD relaxed them, and then, with every mass set to 25 u, melted the middle of the stack at 5000 K, held it at 3200 K for 4.5 ps, cooled it to 1400 K in 9 ps and then to 100 K, and relaxed it. r²SCAN at 500 eV (PAW, Γ point, dipole correction) then relaxed it for up to 12 steps, towards 0.12 eV/Å. Atoms tagged 0 stayed where the potentials put them, and those tagged 2 moved as one body. The undoped stacks' and crystalline oxides' values were calculated beforehand in the DFT code, with the same PAW files. A threshold shift is the vacuum step of a blank, which is the same stack with a layer of HfO₂, less this stack's. The blank's layer has as many cations as this one. What HSE06 adds to the blank is taken from a blank with eight. No cell was tested for whether bonds still join the silica to the hafnia.", "check_against_measurements": "At this dose the method failed its check. With La, Al and Y, mean shifts from the blank were 0.37 V off, where predicting no shift gives 0.29, though the three came out in the measured order. From the stack with no layer, which wasn't the check's zero, they were 0.20 V off. The measured values were interpolated or scaled from other doses, and the other elements and quantities are unchecked at this one. Measured with Al alone, in other stacks: +40 mV for each 10¹⁴/cm² (Suarez-Segovia et al., IEEE Electron Device Letters), and +0.12 V for 0.56 nm of its oxide (Zheng et al., IEEE Transactions on Electron Devices, 2022). Measured with Ta alone, in other stacks: about +0.1 V from a cap of unknown dose (Sato et al., VLSI Symposium 2008).", "limits": "There is no silicon channel, gate metal or fixed charge, and the layer was put at the interface by hand. The potentials have no explicit long-range electrostatics. PET-MAD's energies favour large dipoles more than r²SCAN's do, so it probably exaggerates differences between layers. The slab's free faces can set its gap. The melt's height is fixed by an assumed volume for each oxide, which the added thickness mostly repeats.", "note": "This is one small glass. Its step scatters from glass to glass by 0.6 to 1.2 V, depending on the layer, so only the mean of many is a prediction. A state's shares are as the DFT code divides it among the atoms, and another division would give other shares.", "zero_of_the_shifts": "The blank only adds HfO₂ to HfO₂, which should shift nothing, yet its vacuum step lies 0.41 ± 0.05 V from that of the stack with no layer, for an unknown cause. So the zero of these shifts is unsure by about that much, and those from the blank were mostly more negative than the measured ones.", "threshold_shift_of_all_cells_V": {"mean": 0.024, "standard_error": 0.073, "cells": 128, "mean_from_the_stack_with_no_layer": 0.434}, "r2SCAN": {"vacuum_step_hafnia_less_silica_eV": -2.6, "slab_gap_eV": 3.809, "highest_filled_state_shares": {"O": 0.96, "Si": 0.02, "Hf": 0.0, "Al": 0.01, "Ta": 0.0}, "lowest_empty_state_shares": {"O": 0.39, "Si": 0.0, "Hf": 0.61, "Al": 0.0, "Ta": 0.0}, "threshold_shift_V": 1.163, "largest_force_left_eV_per_angstrom": 0.315, "dopants": {"Al": {"effective_coordination_number": 4.14, "oxygen_bond_angstrom": 1.777, "share_of_its_oxygens_on_Si": 0.27, "share_of_its_oxygens_on_Hf": 0.32}, "Ta": {"effective_coordination_number": 4.54, "oxygen_bond_angstrom": 1.906, "share_of_its_oxygens_on_Si": 0.21, "share_of_its_oxygens_on_Hf": 0.33}}, "Si_O_Si_bridges": 43, "oxygens_on_one_Si": 10, "O_O_bonds": 0}, "structure_from_the_learned_potentials": {"cell_angstrom": [10.5, 10.5, 31.0], "elements": "O O O O Si O Si O O O O O Si O O Si Si Si O Si Si O O O Si O Si O O Si O O O Si O O O O O Si Si O O Si O O O O O Si Si O O O O O O Si Si O Si O O O Si Si O O Si O O Si O Hf Hf O O O O O O O O O O O O Hf O O Hf Hf O O O Hf Hf O O Hf O Hf Hf O Hf Hf Hf Hf O O Hf O Hf O O O O O O O O O O Hf O O O O Hf Hf Hf Hf O O O O Hf O Hf O O Hf O O Al O Al O Al O O O O O O O Ta O O O Al Ta Ta Ta O O O Ta O Al O O Al O O O O O O Ta", "tags": "010011110010000101000110111100010010000011101100100010111111000110101101212112222211122112221222111211121121112222121111211121222112122222212111111111111111111111111111111111111111", "positions_angstrom": [[7.958, 3.794, 7.856], [6.2, 8.553, 10.224], [5.118, 6.359, 5.556], [9.864, 5.05, 6.305], [2.822, 9.796, 9.739], [0.742, 2.872, 9.945], [3.49, 4.182, 11.182], [6.402, 10.092, 12.319], [9.252, 0.925, 8.007], [0.346, 1.408, 5.874], [4.709, 3.298, 11.784], [6.62, 9.999, 7.869], [1.799, 3.466, 8.818], [5.679, 4.941, 7.644], [5.818, 0.955, 5.696], [1.161, 8.101, 11.761], [1.825, 1.175, 6.551], [6.085, 8.578, 11.841], [1.164, 7.209, 6.762], [4.845, 2.131, 6.247], [5.746, 4.946, 6.012], [6.462, 3.514, 9.894], [4.057, 5.841, 13.704], [1.703, 10.051, 6.557], [0.991, 1.361, 10.498], [3.25, 1.674, 16.16], [7.853, 6.185, 11.814], [8.874, 6.846, 15.14], [5.318, 7.782, 7.885], [0.31, 5.913, 7.336], [3.46, 8.271, 6.21], [1.049, 1.298, 12.09], [8.858, 8.914, 9.036], [5.643, 9.071, 8.818], [2.27, 9.154, 11.146], [2.117, 8.838, 8.636], [7.311, 4.863, 5.547], [4.976, 3.59, 5.495], [1.847, 2.175, 7.839], [2.095, 8.552, 7.037], [9.38, 7.47, 9.609], [6.543, 1.716, 15.432], [7.831, 0.532, 10.293], [9.296, 1.217, 6.377], [2.167, 6.933, 12.303], [3.152, 3.795, 9.634], [4.357, 10.012, 9.136], [9.771, 6.56, 8.362], [8.172, 6.623, 10.281], [6.4, 3.652, 8.328], [5.002, 7.804, 6.285], [8.697, 2.614, 5.801], [0.189, 7.655, 10.537], [8.28, 0.032, 5.828], [10.398, 0.234, 10.122], [7.027, 2.223, 12.147], [4.087, 5.712, 11.092], [9.023, 0.009, 9.317], [7.525, 0.706, 11.888], [0.208, 8.304, 13.051], [6.719, 10.214, 6.232], [3.318, 1.574, 5.974], [5.481, 2.404, 7.757], [0.679, 5.975, 17.077], [9.582, 1.887, 16.85], [8.514, 4.124, 6.359], [2.402, 0.837, 9.899], [6.064, 8.851, 5.607], [6.285, 3.489, 11.485], [7.114, 7.502, 12.468], [1.253, 4.799, 8.069], [3.748, 6.703, 12.315], [6.488, 2.577, 23.681], [9.06, 9.479, 21.342], [7.953, 2.575, 25.074], [0.124, 8.606, 16.411], [3.266, 6.79, 16.408], [1.235, 6.078, 23.684], [1.236, 9.582, 23.681], [1.238, 2.58, 23.691], [9.211, 9.59, 23.483], [3.999, 7.831, 25.44], [5.492, 1.415, 17.814], [2.85, 4.676, 20.834], [4.469, 4.12, 16.408], [6.806, 4.323, 25.503], [3.962, 9.592, 23.485], [0.97, 0.83, 19.666], [4.874, 9.458, 19.637], [3.998, 4.329, 25.451], [5.375, 7.826, 23.974], [7.958, 6.074, 25.073], [8.046, 4.602, 21.124], [1.561, 7.83, 25.493], [9.214, 2.578, 23.492], [5.369, 0.828, 23.973], [6.385, 4.239, 20.065], [2.36, 9.561, 16.669], [9.999, 0.85, 21.724], [0.12, 0.83, 23.976], [1.944, 2.288, 20.784], [6.577, 8.201, 19.594], [6.068, 0.859, 19.771], [6.811, 7.825, 25.499], [4.11, 6.187, 21.366], [6.39, 3.358, 16.61], [7.958, 9.579, 25.07], [3.744, 2.778, 21.382], [0.01, 7.875, 21.817], [0.297, 0.947, 17.58], [2.708, 6.078, 25.07], [6.485, 9.577, 23.684], [2.706, 2.579, 25.078], [9.245, 4.329, 25.447], [5.155, 4.351, 21.899], [1.554, 0.827, 25.502], [7.676, 9.226, 15.802], [4.952, 2.764, 19.842], [0.145, 5.821, 19.82], [4.782, 0.853, 21.64], [9.245, 0.827, 25.448], [8.159, 7.584, 20.721], [6.536, 5.277, 15.774], [9.429, 6.062, 21.294], [6.802, 0.828, 25.499], [5.233, 7.915, 21.863], [3.996, 0.83, 25.447], [1.557, 4.331, 25.505], [0.123, 7.83, 23.971], [9.13, 2.707, 21.335], [3.857, 9.447, 21.37], [0.122, 4.327, 23.979], [8.081, 1.743, 17.449], [9.212, 6.08, 23.487], [9.25, 7.831, 25.44], [3.965, 6.075, 23.487], [2.707, 9.582, 25.068], [3.963, 2.582, 23.492], [5.37, 4.324, 23.978], [7.365, 2.219, 20.533], [6.486, 6.073, 23.688], [1.197, 4.114, 19.772], [2.727, 7.624, 21.237], [7.218, 9.956, 20.882], [0.429, 4.691, 15.95], [5.634, 7.508, 15.206], [0.65, 10.262, 16.137], [6.998, 4.143, 18.264], [2.892, 3.312, 16.625], [2.079, 3.68, 18.106], [0.551, 5.586, 14.372], [4.605, 8.069, 12.286], [9.217, 5.915, 12.54], [10.226, 2.606, 19.657], [5.162, 9.806, 16.459], [10.477, 4.248, 21.872], [4.634, 5.941, 15.46], [7.07, 9.974, 18.449], [9.565, 0.927, 15.51], [1.946, 3.915, 15.317], [1.319, 4.162, 13.62], [7.37, 7.367, 16.019], [3.699, 0.287, 17.225], [10.43, 1.174, 13.607], [6.864, 4.906, 12.0], [2.263, 4.08, 12.199], [1.217, 0.223, 14.545], [6.829, 0.236, 16.608], [8.858, 0.47, 12.768], [1.229, 8.381, 20.494], [7.202, 7.317, 17.882], [2.806, 0.697, 18.823], [9.99, 6.844, 13.767], [1.738, 7.908, 18.867], [9.896, 3.437, 16.591], [10.334, 9.548, 19.813], [1.985, 9.983, 20.96], [10.486, 3.013, 13.761], [5.544, 6.188, 19.909], [1.556, 7.597, 17.093]]}, "structure_after_r2SCAN": {"cell_angstrom": [10.5, 10.5, 31.0], "elements": "O O O O Si O Si O O O O O Si O O Si Si Si O Si Si O O O Si O Si O O Si O O O Si O O O O O Si Si O O Si O O O O O Si Si O O O O O O Si Si O Si O O O Si Si O O Si O O Si O Hf Hf O O O O O O O O O O O O Hf O O Hf Hf O O O Hf Hf O O Hf O Hf Hf O Hf Hf Hf Hf O O Hf O Hf O O O O O O O O O O Hf O O O O Hf Hf Hf Hf O O O O Hf O Hf O O Hf O O Al O Al O Al O O O O O O O Ta O O O Al Ta Ta Ta O O O Ta O Al O O Al O O O O O O Ta", "tags": "010011110010000101000110111100010010000011101100100010111111000110101101212112222211122112221222111211121121112222121111211121222112122222212111111111111111111111111111111111111111", "positions_angstrom": [[7.958, 3.794, 7.856], [6.284, 8.637, 10.214], [5.118, 6.359, 5.556], [9.864, 5.05, 6.305], [2.829, 9.837, 9.71], [0.733, 2.87, 9.942], [3.505, 4.314, 11.228], [6.531, 10.17, 12.355], [9.252, 0.925, 8.007], [0.346, 1.408, 5.874], [4.726, 3.419, 11.809], [6.62, 9.999, 7.869], [1.799, 3.466, 8.818], [5.679, 4.941, 7.644], [5.818, 0.955, 5.696], [1.203, 8.19, 11.725], [1.825, 1.175, 6.551], [6.135, 8.697, 11.823], [1.164, 7.209, 6.762], [4.845, 2.131, 6.247], [5.746, 4.946, 6.012], [6.452, 3.573, 9.899], [4.279, 6.273, 13.791], [1.703, 10.051, 6.557], [1.021, 1.378, 10.516], [3.787, 2.359, 16.146], [7.879, 6.262, 11.893], [9.241, 7.434, 15.283], [5.318, 7.782, 7.885], [0.31, 5.913, 7.336], [3.46, 8.271, 6.21], [1.025, 1.38, 12.129], [8.858, 8.914, 9.036], [5.643, 9.071, 8.818], [2.294, 9.231, 11.121], [2.117, 8.838, 8.636], [7.311, 4.863, 5.547], [4.976, 3.59, 5.495], [1.847, 2.175, 7.839], [2.095, 8.552, 7.037], [9.413, 7.479, 9.616], [7.382, 2.665, 15.608], [7.997, 0.583, 10.39], [9.296, 1.217, 6.377], [2.219, 7.061, 12.336], [3.103, 3.872, 9.704], [4.357, 10.012, 9.136], [9.771, 6.56, 8.362], [8.248, 6.644, 10.362], [6.4, 3.652, 8.328], [5.002, 7.804, 6.285], [8.697, 2.614, 5.801], [0.236, 7.663, 10.533], [8.28, 0.032, 5.828], [10.496, 0.203, 10.097], [7.032, 2.296, 12.136], [4.132, 5.839, 11.15], [9.086, 0.008, 9.329], [7.625, 0.814, 11.961], [0.262, 8.522, 12.991], [6.719, 10.214, 6.232], [3.318, 1.574, 5.974], [5.481, 2.404, 7.757], [1.217, 6.673, 17.133], [10.048, 2.579, 17.199], [8.514, 4.124, 6.359], [2.452, 0.892, 9.933], [6.064, 8.851, 5.607], [6.3, 3.571, 11.488], [7.076, 7.566, 12.484], [1.253, 4.799, 8.069], [3.816, 6.898, 12.328], [7.353, 3.512, 23.812], [9.935, 10.397, 21.446], [8.818, 3.51, 25.204], [0.551, 9.324, 16.934], [3.697, 7.53, 16.458], [2.1, 7.012, 23.815], [2.1, 10.517, 23.811], [2.103, 3.515, 23.821], [10.076, 10.525, 23.614], [4.864, 8.766, 25.57], [6.107, 2.208, 17.809], [3.74, 5.59, 20.902], [4.851, 4.836, 16.442], [7.67, 5.258, 25.634], [4.827, 10.526, 23.615], [1.842, 1.753, 19.805], [5.762, 10.406, 19.769], [4.862, 5.264, 25.581], [6.24, 8.76, 24.105], [8.822, 7.009, 25.203], [8.907, 5.54, 21.207], [2.425, 8.765, 25.623], [10.078, 3.513, 23.622], [6.234, 1.762, 24.104], [7.239, 5.131, 20.156], [2.859, 10.268, 16.809], [10.858, 1.769, 21.882], [0.984, 1.765, 24.106], [2.845, 3.187, 20.922], [7.385, 9.056, 19.685], [7.08, 1.789, 19.652], [7.675, 8.76, 25.63], [4.964, 7.098, 21.494], [6.771, 4.136, 16.782], [8.822, 10.514, 25.2], [4.67, 3.657, 21.484], [0.891, 8.786, 21.941], [0.917, 1.773, 17.757], [3.572, 7.012, 25.2], [7.35, 10.512, 23.815], [3.571, 3.514, 25.209], [10.11, 5.264, 25.577], [6.032, 5.249, 22.013], [2.418, 1.762, 25.633], [8.125, 9.905, 15.716], [5.816, 3.639, 19.9], [0.923, 6.64, 19.914], [5.684, 1.792, 21.814], [10.109, 1.762, 25.579], [9.03, 8.513, 20.792], [6.884, 6.051, 15.908], [10.277, 6.988, 21.395], [7.667, 1.762, 25.629], [6.123, 8.845, 21.992], [4.86, 1.765, 25.577], [2.422, 5.266, 25.635], [0.987, 8.765, 24.102], [9.955, 3.634, 21.485], [4.78, 10.409, 21.495], [0.986, 5.262, 24.109], [8.639, 2.407, 18.016], [10.077, 7.015, 23.618], [10.114, 8.766, 25.571], [4.83, 7.01, 23.618], [3.571, 10.517, 25.199], [4.827, 3.517, 23.623], [6.234, 5.259, 24.109], [8.191, 3.178, 20.69], [7.351, 7.008, 23.818], [2.034, 4.986, 19.941], [3.63, 8.572, 21.38], [8.164, 10.92, 20.818], [0.802, 5.341, 16.121], [5.995, 8.209, 15.194], [1.046, 10.926, 16.467], [7.646, 4.969, 18.297], [3.327, 3.965, 16.668], [2.698, 4.379, 18.226], [0.672, 5.899, 14.43], [4.607, 8.297, 12.183], [9.196, 6.078, 12.738], [11.05, 3.494, 19.838], [5.814, 10.691, 16.392], [11.342, 5.17, 22.012], [5.003, 6.646, 15.472], [7.78, 10.655, 18.369], [9.769, 1.452, 15.987], [2.204, 4.407, 15.442], [1.468, 4.451, 13.77], [7.734, 8.08, 16.065], [4.298, 0.984, 17.194], [10.541, 1.426, 13.706], [6.925, 4.957, 12.031], [2.326, 4.262, 12.308], [1.324, 0.614, 14.756], [7.582, 1.014, 16.611], [8.889, 0.735, 12.988], [2.133, 9.315, 20.654], [7.722, 8.1, 17.926], [3.56, 1.518, 18.842], [10.082, 7.104, 13.789], [2.475, 8.585, 19.071], [10.282, 4.101, 16.795], [11.236, 10.466, 19.958], [2.895, 10.914, 21.08], [10.698, 3.23, 13.895], [6.396, 7.088, 20.064], [2.066, 8.312, 17.32]]}, "run_times": ["melt and quench of 2 cells with the learned potential PET-MAD, 64 runs (180 atoms): 3,320 to 6,117 s each on 4 vCPUs (AMD EPYC, Intel Xeon).", "r²SCAN relaxation, 128 runs (180 atoms): 128 to 906 s each on 16 vCPUs (AMD EPYC, Intel Xeon).", "HSE06 single point, 4 runs (180 atoms): 454 to 671 s each on 16 vCPUs (AMD EPYC)."]}